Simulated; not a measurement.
{"formula": "Mg6CdZnO8", "space_group": "P4/mmm", "property": "relaxed structure and formation energy", "method": {"name": "r²SCAN", "program": "dft", "known_error": "On oxides and halides in our tests, it missed measured formation enthalpies by 0.07 eV per atom and volumes by 1% on average. Its competing phases and elements may have used any of our builds. Put on one zero, their energies agreed within 0.13 meV per atom in nine of ten, but about one magnetic run in fifty ended in another state."}, "notes": ["A learned potential took the relaxation's first steps, and DFT finished it. No distortion of lower symmetry was looked for, except any that an order of spins or orbitals brings, so the crystal may be unstable against one.", "The hull is built from a list of measured and predicted phases of these elements, in the same method. Most of those were relaxed by a learned potential and then loosely by DFT, which in a few left the potential's cell as it was.", "A label such as Mg1 counts that element's sites, in the structure's order.", "The formation energy is relative to hcp Mg, hcp Cd, hcp Zn and O₂ molecules.", "Our list of phases has no other structure of this formula, so none was compared.", "The relaxed crystal is itself among the listed phases, one from the Materials Project.", "The gap of an oxide of Zn, Cd, In or tetravalent Sn in r²SCAN is often half the real one."], "caution": "Some of these results are doubtful; see the notes after them.", "structure": {"cell": {"a": 4.311, "c": 8.585}, "sites": [["Mg", "1a", 0, 0, 0], ["Mg", "1c", 0.5, 0.5, 0], ["Mg", "4i", 0, 0.5, 0.2446], ["Cd", "1b", 0, 0, 0.5], ["Zn", "1d", 0.5, 0.5, 0.5], ["O", "2e", 0, 0.5, 0.5], ["O", "2f", 0, 0.5, 0], ["O", "2g", 0, 0, 0.2336], ["O", "2h", 0.5, 0.5, 0.2478]], "relaxed_in": "r²SCAN", "before_relaxation": {"source": "a calculated one from the Alexandria database", "space_group": "P4/mmm", "cell": {"a": 4.369, "c": 8.693}, "sites": [["Mg", "1a", 0, 0, 0], ["Mg", "1c", 0.5, 0.5, 0], ["Mg", "4i", 0, 0.5, 0.2444], ["Cd", "1b", 0, 0, 0.5], ["Zn", "1d", 0.5, 0.5, 0.5], ["O", "2e", 0, 0.5, 0.5], ["O", "2f", 0, 0.5, 0], ["O", "2g", 0, 0, 0.2332], ["O", "2h", 0.5, 0.5, 0.2472]]}}, "values": {"formation_energy_eV_per_atom": -2.514, "energy_above_hull_meV_per_atom": 77, "cohesive_energy_eV_per_atom": 4.73, "band_gap_eV": 2.02, "density_g_per_cm3": 4.7, "volume_Å3_per_atom": 9.97, "magnetic_order": "none", "dimensions_of_bonding": 3, "is_polar": false, "nearest_neighbours_Å": {"Mg–O": 2.01, "Cd–O": 2.16, "Zn–O": 2.16}, "neighbours": {"Mg1": "6 O (2 at 2.01 and 4 at 2.16 Å) [MgO₆ octahedron]", "Mg2 and Mg3": "6 O at 2.10 to 2.19 Å [MgO₆ octahedron]", "Cd": "6 O (4 at 2.16 and 2 at 2.29 Å) [CdO₆ octahedron]", "Zn": "6 O at 2.16 Å [ZnO₆ octahedron]", "O1": "2 Cd at 2.16 Å, 2 Zn at 2.16 Å and 2 Mg at 2.19 Å", "O2": "6 Mg (2 at 2.10 and 4 at 2.16 Å)", "O3": "5 Mg (1 at 2.01 and 4 at 2.16 Å) and 1 Cd at 2.29 Å", "O4": "5 Mg (1 at 2.13 and 4 at 2.16 Å) and 1 Zn at 2.16 Å"}, "shortest_distances_of_other_pairs_Å": {"Mg–Mg": 3.01, "Cd–Zn": 3.05, "Mg–Cd": 3.07, "Mg–Zn": 3.07}, "lowest_mixture_of_other_formulas": [{"formula": "MgO", "space_group": "Fm-3m", "share_of_atoms": 0.75, "formation_energy_eV_per_atom": -2.973, "structure_is_from": "the Materials Project"}, {"formula": "CdO", "space_group": "Fm-3m", "share_of_atoms": 0.125, "formation_energy_eV_per_atom": -1.257, "structure_is_from": "the Materials Project"}, {"formula": "ZnO", "space_group": "P6_3mc", "share_of_atoms": 0.125, "formation_energy_eV_per_atom": -1.636, "structure_is_from": "the Materials Project"}], "energy_above_that_mixture_meV_per_atom": 77}, "notes_on_the_results": {"notes": ["Through its 6 O, Mg1 shares edges with 12 Mg, and corners with 4 Mg (Mg–O–Mg 180°) and 2 Cd. Through its 6 O, Mg2 shares edges with 12 Mg, and corners with 4 Mg (Mg–O–Mg 180°) and 2 Zn. Through its 6 O, Mg3 shares edges with 8 Mg, 2 Cd and 2 Zn, and corners with 6 Mg (Mg–O–Mg 175 to 180°). Through its 6 O, Cd shares edges with 8 Mg and 4 Zn, and corners with 2 Mg and 4 Cd (Cd–O–Cd 180°). Through its 6 O, Zn shares edges with 8 Mg and 4 Cd, and corners with 2 Mg and 4 Zn (Zn–O–Zn 180°).", "No moments survive from a start with parallel spins.", "Whether the band gap is direct is left open, since the calculated cell is nearly 8 copies of a smaller one, whose bands it folds together."]}, "run_times": {"relaxation_and_ground_state": ["The learned potential PET-MAD, first guess at the structure, which DFT may not use (16 atoms): 12 s on 4 vCPUs (Intel Xeon).", "r²SCAN single point, 2 runs (16 atoms): 10 s (64 k-points, spin-polarised) and 12 s (216 k-points) on 4 vCPUs (AMD EPYC).", "r²SCAN relaxation (16 atoms, 64 k-points, 4 steps): 10 s on 4 vCPUs (AMD EPYC).", "r²SCAN single point with band energies, 2 runs (16 atoms, 64 k-points): 10 s (bands at 9 k-points) and 17 s (bands at 64 k-points) on 4 vCPUs (AMD EPYC).", "Together these used 4.7 vCPU-minutes."]}}